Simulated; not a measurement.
{"formula": "Ca3Mg2Ag6", "space_group": "Im-3m", "property": "orbital make-up of the electronic states", "method": {"name": "r²SCAN, with Löwdin's projections of the states", "program": "our DFT code", "known_error": "In our tests on 61 crystals, our DFT code and VASP agreed within 0.05 eV on a centre and 1 point on a share nine times in ten, but another choice of orbitals often changes a share by 10 to 60% of itself, and typically moves a centre by 0.1 eV, or by 0.3 for an early metal's d and 0.7 for a metal's p."}, "notes": ["Our DFT code projects the states on free atoms' orbitals, made orthogonal by Löwdin's method, and our own script averages over energy, so counts and shares are approximate.", "A shell's centre is the mean energy of the middle 80% of its filled states, over all its element's atoms, and its marks are the means around their 10% and 90% points. Its count includes its share of the bonds, so a formally empty shell has one too.", "Energies are from the Fermi level, and states are counted down to −12 eV. A shell may have gaps between its marks, so its centre is a mean and needn't be a level. Weight in a distant band can pull a mark far out, and the centre too.", "Densities of states are of both spins, and are converged to about 5%, except beside narrow peaks and in dips. Those at the Fermi level are averaged over about 0.1 eV, so beside a steep edge they take in its tail.", "The empty d shell of Ca is projected on for the shares, and not for the counts.", "The d shell of Ca is wide enough to take in part of the neighbours' states, so its weight at the Fermi level can be too high."], "caution": "Some of these results are doubtful; see the notes after them.", "values": {"filled_shells": {"Ag 4d": {"electrons_per_atom": 9.9, "centre_eV": -5.17, "lower_mark_eV": -6.0, "upper_mark_eV": -4.3}}, "states_at_the_fermi_level_per_eV_per_atom": 0.41, "mean_states_per_eV_per_atom_in_ranges_from_the_fermi_level": {"−1.5 to 0 eV": 0.36, "−0.3 to 0 eV": 0.43, "0 to 0.3 eV": 0.47, "0 to 1.5 eV": 0.54}, "shares_at_the_fermi_level_percent": {"Ca 3d": 32, "Ag 4d": 4, "the rest": 64}, "states_at_the_fermi_level_per_eV_per_atom_of_its_element": {"Ca 3d": 0.48, "Ag 4d": 0.033}}, "structure": {"cell": {"a": 10.035}, "sites": [["Ca", "12e", 0.2884, 0, 0], ["Mg", "8c", 0.25, 0.25, 0.25], ["Ag", "24h", 0, 0.3322, 0.3322]], "relaxed_in": "r²SCAN", "starting_structure": "a calculated one from the Alexandria database"}, "ground_state": {"method": "r²SCAN", "program": "our DFT code", "energy_above_hull_meV_per_atom": 37, "magnetic_order": "none"}, "notes_on_the_results": {"notes": ["Within 1.5 eV of the Fermi level the density of states, per eV and atom and averaged over about 0.1 eV, is highest (0.68) at +0.70 eV. Within 1.5 eV of the Fermi level it is lowest (0.26) at −1.30 eV.", "The rest of the states lies in shells that aren't named, such as most elements' outer s, or in no orbital, as between the atoms. At the Fermi level it is so large that the named shells are a poor description. Most metals' empty p shells aren't projected on, so their neighbours' counts and shares take in part of that weight."]}, "run_times": {"this_property": ["Our DFT code, r²SCAN single point with density of states, 2 runs (22 atoms, 5×5×5 k-mesh, 10×10×10 k-mesh for the density of states): 21 to 60 s each on 16 vCPUs.", "Of these, the runs added for the analysis of the shells (methods run: r²SCAN) used 5.6 vCPU-minutes.", "Of these, the runs added for the analysis of the Fermi level (methods run: r²SCAN) used 16 vCPU-minutes.", "A calculation may also rest on runs that weren't added for it."]}}